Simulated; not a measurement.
{"formula": "Na2CuH3", "space_group": "Cmce", "property": "point defect", "of": {"defect": "interstitial Li"}, "method": {"name": "r²SCAN supercell at one k-point, searched from several starting structures in PBEsol, corrected for its size, and set against HSE06's band edges", "program": "VASP 6.6.1, with our DFT code for the band edges and the permittivity, and pydefect 0.10.1 for the correction"}, "notes": ["Charges from +1 to −1 were calculated, in a supercell of 96 atoms whose images lie 10.1 Å apart. There, at one mean-value k-point, away from Γ, VASP relaxed seven defect structures with PBEsol, and then, with r²SCAN, the best at each charge that the defect held. A relaxation stops, often at its first step in the second functional, once it is predicted to gain under 4 meV more in the first or 8 meV in the second, and that gain is counted. One that runs out of steps may have up to 50 meV left. The size correction (after Kumagai and Oba) uses a static permittivity of 9.9 to 12.4 by axis.", "Only its likeliest places were calculated, so a lower one may have been missed. Only the nearest neighbours are listed, so longer bonds may be left out. HSE06 often makes so wide a gap too narrow, by a few tenths of an eV or, in the widest, by over 2 eV, so levels may lie further from one edge or both than is given, and one just inside the true gap may be missed. The edges' error also passes into the formation energies of charged states, and of those with a shallow or localised carrier.", "The remaining notes are on the crystal's structure and ground state.", "The gap in r²SCAN is typically 20 to 30% too narrow, by our tests."], "caution": "Some of these results are doubtful; see the notes after them.", "structure": {"cell": {"a": 5.058, "b": 9.865, "c": 11.423}, "sites": [["Na", "8f", 0, 0.0472, 0.1527], ["Na", "8f", 0, 0.1508, 0.5708], ["Cu", "8f", 0, 0.2462, 0.3298], ["H", "8e", 0.25, 0.303, 0.25], ["H", "8f", 0, 0.0868, 0.366], ["H", "8f", 0, 0.1553, 0.9456]], "relaxed_in": "r²SCAN", "starting_structure": "a guess, made by putting other elements into another crystal's structure, and relaxing or resizing it with learned potentials"}, "values": {"host_band_gap_eV": 3.65, "stable_charges": [1], "further_charges_may_be_stable": true, "transition_levels": [], "formation_energy_with_fermi_level_at_valence_band_top_eV": {"+1": -0.57}, "formation_energy_with_fermi_level_in_mid_gap_eV": 1.25, "growth_for_these_energies": {"chemical_potentials_from_elements_at_0_K_eV": {"Li": -0.74}, "in_equilibrium_with": ["elemental Cu", "solid NaH from the Materials Project", "solid LiH from the Materials Project"]}}, "ground_state": {"method": "r²SCAN", "program": "our DFT code", "energy_above_hull_meV_per_atom": 0, "magnetic_order": "none"}, "notes_on_the_results": {"notes": ["Aligned by the mean electrostatic potential, HSE06's valence-band top lies 0.68 eV below r²SCAN's, and its conduction-band bottom 0.06 eV above r²SCAN's, whose gap is 2.90 eV with the supercell's settings. Unless it is said below, a deep level stays put while those edges move, so its depth changes by that edge's shift.", "At a charge of +1, it has 3 H at 1.94 to 1.98 Å, and 2 Na atoms have moved 0.6 to 0.7 Å away from it. At a charge of −1, it has 3 H at 1.77 to 1.95 Å and 1 Cu at 2.10 Å, and 2 H atoms have moved 1.5 Å off their sites.", "By these energies the crystal can't form from H₂ at 1000 K and 1 bar (−0.71 eV for H), so the growth that needs the least of that gas is taken, whether or not it is the best. From its element at 0 K, whatever else that would form, it costs 0.74 eV less.", "At a charge of −1 the defect has more electrons than its kind usually holds. The extra electrons may be trapped on the host's atoms beside it, and no run shows whether they would be lower if trapped far away.", "These further numbers aren't settled. A state at a charge of 0 isn't counted, since a carrier might trap itself more deeply. If it is counted, then by r²SCAN's own states, at +1, 0 and −1, the metastable (+1/0) lies 0.35 eV below the conduction-band bottom. At a charge of 0 the search for a trapped electron found one that is bound by 0.72 eV, but only 20% of it lies on its leading atom. The distortion that traps the electron costs 0.67 eV, so that its light would peak at 2.25 eV.", "A charge more negative than 0 would be unusual for this defect, and isn't counted. Whether a charge more negative than +1 is stable isn't known, since that turns on an energy that this method can't give.", "These numbers aren't settled, and are only for information. With the Fermi level at the valence-band top, the formation energy came out at 5.96 eV at a charge of −1. Counted from the valence-band top, the runs put the level (+1/−1) at 3.26 eV.", "With the Fermi level less than 0.57 eV above the valence-band top its energy is below zero, so it would form until it had pushed the Fermi level back.", "The remaining notes are on the crystal's structure and ground state.", "Learned potentials relaxed some other structures of this formula and put them higher, and DFT didn't calculate them, so one may still be lower."], "on_the_method": {"known_error": "This sort of defect wasn't checked systematically, but donors' levels deeper than 0.1 eV were 0.4 eV from measured ones on average, and anion vacancies' 0.6 eV; formation energies were 0.5 eV off for Schottky and Frenkel pairs, nearly all in halides, and a like calculation of neutral oxygen vacancies was 0.8 eV off."}}, "run_times": {"this_property": ["Our DFT code, r²SCAN single point (24 atoms, 30 k-points): 9 s on 4 vCPUs (Intel Xeon).", "Our DFT code, HSE06 single point with band energies (24 atoms, 30 k-points, bands at 2 k-points): 54 s on 16 vCPUs (AMD EPYC).", "Our DFT code, r²SCAN single point with band energies (24 atoms, 108 k-points, bands at 4 k-points): 18 s on 4 vCPUs (Intel Xeon).", "Our DFT code, r²SCAN DFPT Γ-point phonons, permittivity and Born charges with their ground state (24 atoms, 81 k-points, further k-points of its own for the field's response): 84 s on 16 vCPUs (Intel Xeon).", "pydefect, finite-size charge corrections, 11 runs: 2 to 3 s each on 4 vCPUs (AMD EPYC), summing to 24 s.", "Its runs, timed or not, include those on the perfect crystal, and any on an element, but not those behind its hull of competing phases."]}}